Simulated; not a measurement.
{"formula": "Y4Al2O9", "space_group": "P2_1/c", "property": "point defect", "of": {"defect": "Zr on Y's site", "site": ["Y", "4e", 0.2764, 0.0941, 0.8051]}, "method": {"name": "HSE06 supercell at one k-point, with the atoms held where r²SCAN left them after a search in PBEsol, and corrected for its size", "program": "VASP 6.6.1, with our DFT code for the band gap and the permittivities, and pydefect 0.10.1 for the correction", "known_error": "Twenty donors' levels were 0.13 eV from measured ones on average, but the eight deeper than 0.1 eV were 0.3 off and the worst 1.2."}, "notes": ["Where Zr has a partly filled d or f shell, its levels are less sure, since its structures and spins are r²SCAN's, and a hybrid too can misplace such a shell.", "Only the nearest neighbours are listed, so longer bonds may be left out.", "The remaining notes are on the crystal's structure and ground state.", "The gap in r²SCAN is typically 20 to 30% too narrow, by our tests."], "caution": "Some of these results are doubtful; see the notes after them.", "structure": {"cell": {"a": 7.347, "b": 10.415, "c": 11.135, "beta": 108.35}, "sites": [["Y", "4e", 0.0852, 0.117, 0.4117], ["Y", "4e", 0.2321, 0.6118, 0.7131], ["Y", "4e", 0.2764, 0.0941, 0.8051], ["Y", "4e", 0.4092, 0.6326, 0.0587], ["Al", "4e", 0.0883, 0.6801, 0.3842], ["Al", "4e", 0.4551, 0.1748, 0.1243], ["O", "4e", 0.0258, 0.5244, 0.3293], ["O", "4e", 0.0332, 0.2286, 0.7477], ["O", "4e", 0.1134, 0.7366, 0.5366], ["O", "4e", 0.1891, 0.0033, 0.6064], ["O", "4e", 0.3185, 0.7228, 0.3824], ["O", "4e", 0.3218, 0.2366, 0.9779], ["O", "4e", 0.3334, 0.0002, 0.3911], ["O", "4e", 0.4329, 0.0104, 0.1414], ["O", "4e", 0.4759, 0.2418, 0.7659]], "relaxed_in": "r²SCAN", "starting_structure": "a calculated one from the Materials Project"}, "values": {"host_band_gap_eV": 6.13, "stable_charges": [1, -1], "further_charges_may_be_stable": true, "transition_levels": [{"charges": "+1/-1", "above_valence_band_eV": 5.39, "below_conduction_band_eV": 0.74}]}, "ground_state": {"method": "r²SCAN", "program": "our DFT code", "energy_above_hull_meV_per_atom": 22, "magnetic_order": "none"}, "notes_on_the_results": {"notes": ["Charges from +1 to −1 were calculated, in a supercell of 120 atoms whose images lie 11.2 Å apart. There, at one mean-value k-point, away from Γ, VASP relaxed eleven defect structures with PBEsol, and then, with r²SCAN, the best at each charge that the defect held. A relaxation stops, often at its first step in the second functional, once it is predicted to gain under 4 meV more in the first or 8 meV in the second, and that gain is counted. One that runs out of steps may have up to 50 meV left. The size correction (after Kumagai and Oba) uses a static permittivity of 12.4 to 14.3 by axis. Of three sites it is on the one that is lowest at a charge of +1, by 0.28 and 0.33 eV in PBEsol. Its other charges were started only there, and on another site its levels may differ. Of the four sites that Y has, only three were calculated.", "VASP then ran HSE06 on three of the defect's structures and on the perfect cell, with the atoms held. Those are the states that were stable in r²SCAN or might become so, and the hybrid hasn't tested any other charge. The valence-band top is the perfect cell's highest level, moved by r²SCAN's step from its k-point to the true top, and the gap of 6.1 eV is HSE06's by our DFT code.", "As the Fermi level rises through the gap, the defect's charge goes from +1 to −1. (+1/−1) lies 5.39 eV above the valence-band top and 0.74 eV below the conduction-band bottom. It takes more than one electron at once, but there the charge 0 lies 0.03 eV higher, so near that a negative U isn't shown.", "Counting from the valence-band top, the study from r²SCAN's energies, in the same gap, has (+1/0) at 4.73 eV; (0/−1) unsettled at 6.07 eV. That study's energy at a charge of 0 isn't plain r²SCAN's, whose self-interaction tends to spread a carrier. The trapped electron's energy is taken from its orbital, as calculated in the same structure without that carrier. Not all of that study's levels are settled.", "At a charge of +1, it has 6 O at 2.05 to 2.24 Å, where Y had 6 O at 2.20 to 2.37 Å. At a charge of −1, it has 6 O at 2.07 to 2.41 Å, where Y had 6 O at 2.20 to 2.37 Å, and lies 0.4 Å off the site.", "With self-interaction taken out, the study in r²SCAN traps an electron 1.40 eV from the conduction-band bottom, at a charge of 0. Methods can differ by half an eV or more on such a carrier, even on one structure.", "HSE06 often makes so wide a gap too narrow, by a few tenths of an eV or, in the widest, by over 2 eV, so levels may lie further from one edge or both than is given, and one just inside the true gap may be missed.", "Another form of this crystal is 2 meV per atom lower, so this one may be unstable to a distortion that this supercell can't hold."]}, "run_times": {"this_property": ["Our DFT code, r²SCAN single point (60 atoms, 12 k-points): 17 s on 16 vCPUs (AMD EPYC).", "Our DFT code, HSE06 single point with band energies (60 atoms, 6 k-points, bands at 1 k-point): 2.3 min on 32 vCPUs (AMD EPYC).", "Our DFT code, r²SCAN single point with band energies (60 atoms, 36 k-points, bands at 4 k-points): 21 s on 16 vCPUs (AMD EPYC).", "Our DFT code, r²SCAN DFPT Γ-point phonons, permittivity and Born charges with their ground state (60 atoms, 12 k-points, further k-points of its own for the field's response): 6.9 min on 16 vCPUs (AMD EPYC).", "pydefect, finite-size charge corrections, 18 runs: 2 to 6 s each on 4 vCPUs, summing to 53 s.", "Its runs, timed or not, include those on the perfect crystal, and the semilocal search for the defect's structures."]}}